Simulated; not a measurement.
{"formula": "Pt12Cu3Ga", "space_group": "P4/mmm", "property": "electric field gradients and quadrupole couplings", "method": {"name": "r²SCAN", "program": "dft", "known_error": "These runs use's own PAW data, which differ from the ground state's."}, "notes": ["The gradients are for atoms at rest. Vzz is the tensor's principal value of largest size. A coupling is the size of eQVzz/h, for the isotope's tabulated quadrupole moment Q (Stone, IAEA, INDC(NDS)-0833, 2021). A site's number counts its element's sites in the structure's order.", "Spin–orbit coupling is left out, which can move the gradients at and beside Pt. In our tests it moved some heavy elements' by next to nothing, and Bi's in Bi₂Se₃ by over half."], "caution": "Some of these results are doubtful; see the notes after them.", "values": {"sites": {"Pt1": {"Vzz_1e21_V_per_m2": -3.51, "asymmetry": 0.0, "Vzz_axis": "along c"}, "Pt2": {"Vzz_1e21_V_per_m2": -13.3, "asymmetry": 0.0, "Vzz_axis": "along c"}, "Pt3": {"Vzz_1e21_V_per_m2": -5.0, "asymmetry": 0.0, "Vzz_axis": "along c"}, "Pt4": {"Vzz_1e21_V_per_m2": -4.89, "asymmetry": 0.0, "Vzz_axis": "at right angles to c"}, "Pt5": {"Vzz_1e21_V_per_m2": -9.14, "asymmetry": 0.04, "Vzz_axis": "at right angles to c"}, "Cu1": {"Vzz_1e21_V_per_m2": null}, "Cu2": {"Vzz_1e21_V_per_m2": -0.4, "asymmetry": 0.0, "isotope": "63Cu", "quadrupole_coupling_size_MHz": 2.12, "highest_NQR_line_MHz": 1.06}, "Ga": {"Vzz_1e21_V_per_m2": -0.49, "asymmetry": 0.0, "isotope": "69Ga", "quadrupole_coupling_size_MHz": 2.02, "highest_NQR_line_MHz": 1.01}}}, "structure": {"cell": {"a": 3.877, "c": 15.487}, "sites": [["Pt", "1a", 0, 0, 0], ["Pt", "1b", 0, 0, 0.5], ["Pt", "2g", 0, 0, 0.2488], ["Pt", "4i", 0, 0.5, 0.1242], ["Pt", "4i", 0, 0.5, 0.3735], ["Cu", "1c", 0.5, 0.5, 0], ["Cu", "2h", 0.5, 0.5, 0.2483], ["Ga", "1d", 0.5, 0.5, 0.5]], "relaxed_in": "r²SCAN", "starting_structure": "a calculated one from the Alexandria database"}, "ground_state": {"method": "r²SCAN", "program": "dft", "energy_above_hull_meV_per_atom": 19, "magnetic_order": "none"}, "notes_on_the_results": {"notes": ["In 10²¹ V/m², Vzz comes out as −0.02 (asymmetry 0.00) at Cu1. That isn't given as a value, since it changes much with the k-points.", "At Pt1, a coarser mesh of k-points changes the gradient by 6%.", "At Pt4, a coarser mesh of k-points changes the gradient by 9%.", "By Löwdin's projections in the DFT code, Pt2's d orbitals hold 8.96 electrons, and dxy + dx²−y² − (dxz + dyz)/2 − dz² is +0.04, with z along the axis of Vzz; Pt3's d orbitals hold 8.99 electrons, and dxy + dx²−y² − (dxz + dyz)/2 − dz² is +0.10, with z along the axis of Vzz; Pt5's d orbitals hold 8.97 electrons, and dxy + dx²−y² − (dxz + dyz)/2 − dz² is +0.07, with z along the axis of Vzz. These counts move charge from anions to cations, so they compare only between sites with like neighbours, and to about 0.03 electron. A positive imbalance makes Vzz more positive, but uneven p orbitals, which aren't counted, often outweigh it.", "The gradient at Pt1, Pt2, Pt3, Pt4 and Pt5 is what is left of large parts that cancel.", "At Cu2 and Ga, a coarser mesh of k-points may change the gradient by up to a quarter, or by 0.04 × 10²¹ V/m² where it is small.", "We haven't compared a gradient at Pt1, Pt2, Pt3, Pt4 and Pt5 with measurement, so the known error doesn't cover it."]}, "run_times": {"this_property": ["r²SCAN single point with electric field gradients (16 atoms, 768 k-points): 88 s on 4 vCPUs (Intel Xeon).", "r²SCAN single point with electric field gradients on a coarser k-mesh as a check (16 atoms, 392 k-points): 54 s on 4 vCPUs (Intel Xeon).", "r²SCAN single point (16 atoms, 864 k-points): 51 s on 16 vCPUs (Intel Xeon).", "Together these used 23 vCPU-minutes."]}}